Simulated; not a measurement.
{"formula": "MgSeO3·2H2O", "space_group": "P2_1/c", "property": "orbital make-up of the electronic states", "method": {"name": "r²SCAN, with Löwdin's projections of the states", "program": "our DFT code", "known_error": "In our tests on 61 crystals, our DFT code and VASP agreed within 0.05 eV on a centre and 1 point on a share nine times in ten, but another choice of orbitals often changes a share by 10 to 60% of itself, and typically moves a centre by 0.1 eV, or by 0.3 for an early metal's d and 0.7 for a metal's p."}, "notes": ["Our DFT code projects the states on free atoms' orbitals, made orthogonal by Löwdin's method, and our own script averages over energy, so counts and shares are approximate.", "A shell's centre is the mean energy of the middle 80% of its filled states, over all its element's atoms, and its marks are the means around their 10% and 90% points. Its count includes its share of the bonds, so a formally empty shell has one too.", "What a shell has below the lowest energy that is counted, as in the 2s bands of N, O and F, is left out, so its count can be short.", "Energies are from the valence-band top, and states are counted down to −12 eV. A shell may have gaps between its marks, so its centre is a mean and needn't be a level. Weight in a distant band can pull a mark far out, and the centre too.", "The shares of the highest filled and the lowest empty state are means over any states that are degenerate with them. Those within 0.3 eV can differ, since a flatter band nearby can outweigh that state.", "The rest of the states lies in shells that aren't named, such as most elements' outer s, or in no orbital, as between the atoms. Most metals' empty p shells aren't projected on, so their neighbours' counts and shares take in part of that weight.", "These states are calculated without spin–orbit coupling, which would split Se 4p.", "The remaining notes are on the crystal's structure and ground state.", "The gap in r²SCAN is typically 20 to 30% too narrow, by our tests."], "values": {"filled_shells": {"H 1s": {"electrons_per_atom": 0.4, "centre_eV": -7.03, "lower_mark_eV": -7.8, "upper_mark_eV": -3.7}, "Se 4p": {"electrons_per_atom": 2.1, "centre_eV": -4.43, "lower_mark_eV": -6.0, "upper_mark_eV": -0.6}, "O 2p": {"electrons_per_atom": 5.1, "centre_eV": -3.0, "lower_mark_eV": -7.0, "upper_mark_eV": -0.6}}, "shares_within_0.3_eV_of_the_valence_band_top_percent": {"O 2p": 74, "Se 4p": 13, "H 1s": 1, "the rest": 12}, "shares_within_0.3_eV_of_the_conduction_band_bottom_percent": {"Se 4p": 48, "O 2p": 23, "H 1s": 5, "the rest": 24}, "shares_of_the_highest_filled_state_percent": {"O 2p": 72, "Se 4p": 13, "H 1s": 1, "the rest": 13}, "shares_of_the_lowest_empty_state_percent": {"Se 4p": 49, "O 2p": 23, "H 1s": 4, "the rest": 23}}, "structure": {"cell": {"a": 6.476, "b": 8.741, "c": 9.217, "beta": 125.24}, "sites": [["Mg", "4e", 0.1669, 0.1384, 0.0166], ["H", "4e", 0.0764, 0.1291, 0.6416], ["H", "4e", 0.298, 0.0688, 0.6294], ["H", "4e", 0.3137, -0.017, 0.2998], ["H", "4e", 0.435, 0.147, 0.3742], ["Se", "4e", 0.2336, 0.6538, 0.337], ["O", "4e", 0.0908, 0.6715, 0.7632], ["O", "4e", 0.136, 0.5942, 0.4652], ["O", "4e", 0.1607, 0.1422, 0.5818], ["O", "4e", 0.4116, 0.0645, 0.292], ["O", "4e", 0.4622, 0.2014, 0.0044]], "relaxed_in": "r²SCAN", "starting_structure": "a measured one from the Crystallography Open Database"}, "ground_state": {"method": "r²SCAN", "program": "our DFT code", "energy_above_hull_meV_per_atom": 0, "magnetic_order": "none"}, "run_times": {"this_property": ["Our DFT code, r²SCAN single point with density of states (44 atoms, 48 k-points, 504-point k-mesh for the density of states): 56 s on 16 vCPUs (AMD EPYC)."]}}